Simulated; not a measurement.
{"formula": "VCr4Mn5", "space_group": "P4/mmm", "property": "Bader charges", "method": {"name": "r²SCAN, with Bader's analysis of the density", "program": "our DFT code", "known_error": "In our tests on over 100 crystals, our DFT code's and VASP's mean charges of an element differed by 0.01 e in the median, and by about 0.3 e at most, in perchlorates, where our DFT code's match a calculation with all the electrons."}, "notes": ["Sites are numbered by element in the order of the structure's list, and are given only where an element's atoms differ by 0.05 e or more.", "A Bader charge is not an oxidation state: in a salt it's usually smaller, and in an alloy it also counts how the atoms share the space.", "Our own script averages the atoms' charges, and gives any maximum of the density on a bond between two like atoms of a non-metal or metalloid to those atoms.", "Electrons between the atoms, as in an electride, count as an atom's unless the density has a maximum there.", "The remaining notes are on the crystal's structure and ground state.", "r²SCAN puts the magnetic metals Cr, Fe and Co too low in energy beside many of their compounds, so one that has been made can seem unstable, most of all where that element is among its competing phases.", "r²SCAN can give a metal moments that are too large, or that the real one lacks, and can choose the wrong order.", "r²SCAN's large moments on Cr or Mn made several metals' volumes over 5% too large in our tests."], "values": {"mean_charges_e": {"V": 0.54, "Cr": 0.15, "Mn": -0.23}, "charges_of_unlike_sites_e": {"Mn1": -0.15, "Mn2": -0.34, "Mn3": -0.16}, "mean_basin_volumes_Å3": {"V": 12.1, "Cr": 13.7, "Mn": 14.6}}, "structure": {"cell": {"a": 3.043, "c": 15.121}, "sites": [["V", "1a", 0, 0, 0], ["Cr", "2g", 0, 0, 0.1993], ["Cr", "2g", 0, 0, 0.3996], ["Mn", "1d", 0.5, 0.5, 0.5], ["Mn", "2h", 0.5, 0.5, 0.0972], ["Mn", "2h", 0.5, 0.5, 0.2986]], "relaxed_in": "r²SCAN", "starting_structure": "a calculated one from the Alexandria database"}, "ground_state": {"method": "r²SCAN", "program": "our DFT code", "energy_above_hull_meV_per_atom": 7, "magnetic_order": "ferrimagnetic"}, "run_times": {"this_property": ["Our DFT code, r²SCAN single point with Bader charges (10 atoms, 676 k-points, spin-polarised): 26 s on 16 vCPUs (AMD EPYC)."]}}